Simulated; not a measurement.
{"material": "amorphous Al₃₇Si₃₆B₂₇ oxide", "family": "silicate glasses and oxynitrides", "design": {"base": "Si", "second": "B", "second_percent": 27, "third": "Al", "third_percent": 37, "fourth": null, "fourth_percent": 0, "nitrogen": 0}, "nominal_atomic_percent": {"Al": 13.81, "B": 10.07, "O": 62.69, "Si": 13.43}, "method": "One cell of this glass, which learned potentials quenched from the melt and DFT then relaxed. One cell's values scatter about the glass's. Springs kept the hot anions from pairing. So fast a quench leaves more disorder than a real glass has, and the composition may really crystallise or unmix. VASP then calculated the cells in r²SCAN+rVV10 at one k-point, without spin. A cell counts as relaxed if no force is over 0.15 eV/Å. A learned potential proposes how the ions follow a strain or a field, and directions in which it slides are pinned. That can leave one cell's modulus a fifth too high. The moduli are Voigt's averages, an upper bound. Neighbours are counted within 1.32 times the cation's usual distance to its three nearest anions, and their means are over the cations. The mean bond length averages each kind of bond's median. The formation energy is from the elements' crystals and molecules, whose runs had their own cutoff and k-meshes, with no correction. The electrons' responses are plain r²SCAN's. The spectrum is of independent electrons on a finer mesh, with the empty bands raised by HSE06's shift. Tauc's line is fitted where α is 30,000 to 200,000 per cm, and no gap is given where it ends well below the cells' lowest transitions. The index is at 633 nm, from ε∞ in a finite field, with that spectrum's dispersion.", "check_against_measurements": {"summary": "Against measurements on dense films and bulk glasses of oxides and oxynitrides, this method's mean error, and its root-mean-square error in a change, were: density 1% low and 5% (45 cases); Young's modulus 18% low and 21% (29 cases); index 1% high and 3% (34 cases); dielectric constant κ 3% low and 37% (76 cases); Tauc gap 13% low and 23% (31 cases, and 1 with no value). Over amorphous materials of all sorts, they were 1% high and 2% for 50 bond lengths, and 1% high and 13% for 53 coordination numbers. No formation energy or thermal conductivity was compared.", "properties": {"density": {"bar": "met", "least_change_taken_as_resolved": "12%"}, "Young's modulus": {"bar": "missed, with an error in a change of 21% (23% among films), against a bar of 11% and 64% for predicting no change", "least_change_taken_as_resolved": "26%"}, "refractive index": {"bar": "missed, with an error in a change of 4.1% among films, against a bar of 3.5% and 19% for predicting no change", "least_change_taken_as_resolved": "7%"}, "dielectric constant κ": {"bar": "missed, with an error in a change of 37% (45% among films), against a bar of 15% and 90% for predicting no change", "least_change_taken_as_resolved": "57%"}, "Tauc gap": {"bar": "missed, with an error in a change of 23%, against a bar of 9% and 39% for predicting no change", "least_change_taken_as_resolved": "26%"}, "mean bond length": {"bar": "missed, with an error in a change of 2.7% among films, against a bar of 2% and 22% for predicting no change", "least_change_taken_as_resolved": "4%"}, "mean coordination number": {"bar": "missed, with an error in a change of 13% (15% among films), against a bar of 10% and 69% for predicting no change", "least_change_taken_as_resolved": "17%"}}}, "atoms_in_the_cell": {"Al": 14, "B": 10, "O": 62, "Si": 13}, "density_g_per_cm3": 2.163, "youngs_modulus_gpa": 60.873, "mean_coordination": 3.892, "mean_bond_length_angstrom": 1.641, "formation_energy_ev_per_atom": -2.919, "static_dielectric_constant": 4.275, "refractive_index": 1.474, "tauc_gap_ev": 7.057, "bulk_modulus_gpa": 41.856, "shear_modulus_gpa": 24.202, "electronic_dielectric_constant": 2.147, "hse06_gap_between_levels_at_gamma_ev": 5.962, "failures": [], "structure_from_the_learned_potential": {"cubic_cell_side_angstrom": 11.235, "positions_angstrom": {"Al": [[1.495, 3.637, 0.921], [9.185, 3.295, 5.102], [0.549, 1.148, 1.179], [9.187, 10.374, 1.57], [9.802, 3.413, 2.437], [2.722, 8.745, 4.027], [10.384, 3.093, 7.926], [2.196, 9.551, 8.74], [9.858, 0.515, 3.71], [7.93, 1.144, 7.552], [2.086, 9.254, 0.992], [1.926, 1.492, 8.321], [9.227, 1.026, 9.987], [1.259, 10.907, 3.71]], "B": [[9.409, 7.915, 5.315], [6.933, 3.435, 6.079], [0.756, 11.195, 10.355], [7.928, 9.87, 5.845], [6.383, 3.358, 8.36], [8.02, 2.871, 0.477], [1.268, 5.625, 7.066], [0.561, 7.895, 10.403], [0.658, 7.411, 5.486], [0.762, 3.649, 5.605]], "O": [[1.646, 5.446, 8.363], [6.161, 9.835, 2.376], [0.953, 8.464, 9.229], [1.665, 1.139, 2.76], [4.181, 3.219, 0.066], [1.532, 4.605, 6.154], [9.55, 1.643, 8.297], [3.472, 9.631, 9.886], [4.554, 0.488, 5.996], [1.289, 11.152, 9.094], [8.075, 11.132, 9.064], [0.86, 2.87, 8.59], [8.229, 8.682, 10.2], [5.882, 4.053, 9.446], [6.029, 0.733, 3.871], [1.849, 7.595, 4.902], [3.999, 9.338, 1.032], [1.743, 9.485, 2.698], [1.361, 10.731, 0.279], [5.971, 5.074, 0.627], [3.719, 2.096, 4.091], [10.735, 7.9, 4.972], [10.415, 4.567, 8.85], [11.21, 2.892, 1.534], [5.843, 2.845, 5.399], [8.956, 2.466, 10.848], [8.376, 10.88, 3.13], [7.301, 5.887, 2.842], [6.959, 9.574, 4.873], [2.091, 1.031, 6.681], [1.16, 2.913, 4.556], [1.951, 2.019, 0.239], [1.199, 4.618, 10.793], [8.93, 8.954, 6.052], [6.688, 2.569, 0.271], [8.354, 3.597, 1.571], [2.641, 10.424, 4.763], [9.525, 2.208, 3.764], [9.678, 4.72, 3.686], [6.603, 4.121, 7.243], [8.58, 6.937, 4.847], [9.44, 8.714, 1.313], [2.95, 9.816, 7.221], [10.682, 3.404, 6.139], [11.077, 11.055, 4.645], [8.22, 6.532, 0.453], [2.412, 3.727, 2.386], [6.67, 2.035, 8.407], [7.742, 4.423, 5.082], [10.529, 0.191, 2.044], [1.374, 7.898, 0.27], [6.018, 10.039, 10.534], [10.513, 7.367, 10.517], [3.35, 1.768, 9.224], [5.878, 7.483, 1.365], [10.895, 0.699, 10.654], [8.115, 2.495, 6.257], [8.383, 11.038, 0.183], [4.232, 8.25, 3.388], [4.198, 0.538, 0.147], [7.926, 11.083, 6.385], [0.603, 6.725, 6.683]], "Si": [[8.289, 5.577, 4.052], [2.317, 2.541, 3.452], [6.881, 6.197, 1.305], [5.104, 8.643, 2.124], [4.484, 10.265, 10.904], [5.055, 1.576, 4.879], [3.464, 1.865, 10.806], [0.733, 4.47, 9.286], [9.141, 7.794, 0.009], [6.81, 10.594, 3.641], [5.7, 3.738, 11.004], [3.08, 11.07, 6.236], [7.6, 10.158, 10.259]]}}, "structure_relaxed_by_dft": {"cubic_cell_side_angstrom": 11.226, "positions_angstrom": {"Al": [[1.472, 3.634, 0.922], [9.186, 3.298, 5.096], [0.549, 1.134, 1.175], [9.18, 10.359, 1.572], [9.789, 3.404, 2.445], [2.735, 8.743, 4.027], [10.37, 3.084, 7.911], [2.191, 9.545, 8.719], [9.855, 0.507, 3.717], [7.927, 1.149, 7.548], [2.092, 9.248, 0.998], [1.925, 1.491, 8.312], [9.222, 1.019, 9.979], [1.263, 10.892, 3.707]], "B": [[9.398, 7.918, 5.319], [6.932, 3.448, 6.074], [0.758, 11.181, 10.345], [7.912, 9.875, 5.837], [6.37, 3.364, 8.359], [8.006, 2.864, 0.481], [1.274, 5.617, 7.06], [0.569, 7.881, 10.399], [0.659, 7.415, 5.484], [0.772, 3.642, 5.597]], "O": [[1.641, 5.436, 8.363], [6.157, 9.84, 2.355], [0.952, 8.464, 9.229], [1.671, 1.128, 2.751], [4.164, 3.222, 0.076], [1.536, 4.597, 6.147], [9.543, 1.636, 8.295], [3.473, 9.659, 9.854], [4.568, 0.481, 5.989], [1.294, 11.15, 9.084], [8.06, 11.121, 9.045], [0.855, 2.865, 8.584], [8.232, 8.67, 10.183], [5.864, 4.052, 9.45], [6.025, 0.745, 3.847], [1.854, 7.607, 4.906], [3.995, 9.324, 1.015], [1.746, 9.475, 2.699], [1.361, 10.716, 0.283], [5.962, 5.062, 0.65], [3.716, 2.091, 4.092], [10.721, 7.899, 4.968], [10.391, 4.566, 8.82], [11.19, 2.873, 1.542], [5.844, 2.839, 5.402], [8.933, 2.463, 10.829], [8.375, 10.866, 3.134], [7.311, 5.904, 2.841], [6.935, 9.575, 4.865], [2.105, 1.039, 6.669], [1.162, 2.896, 4.549], [1.936, 2.016, 0.238], [1.169, 4.613, 10.789], [8.918, 8.967, 6.047], [6.667, 2.559, 0.282], [8.342, 3.591, 1.579], [2.652, 10.424, 4.751], [9.514, 2.199, 3.763], [9.669, 4.709, 3.701], [6.592, 4.133, 7.243], [8.57, 6.923, 4.879], [9.419, 8.697, 1.308], [2.95, 9.807, 7.203], [10.681, 3.397, 6.132], [11.078, 11.045, 4.649], [8.215, 6.503, 0.435], [2.405, 3.718, 2.376], [6.658, 2.037, 8.395], [7.723, 4.417, 5.075], [10.524, 0.18, 2.049], [1.385, 7.887, 0.276], [6.019, 10.032, 10.538], [10.514, 7.334, 10.52], [3.348, 1.762, 9.221], [5.896, 7.49, 1.347], [10.884, 0.696, 10.649], [8.124, 2.513, 6.269], [8.392, 11.024, 0.175], [4.239, 8.25, 3.375], [4.191, 0.541, 0.168], [7.91, 11.098, 6.364], [0.598, 6.712, 6.671]], "Si": [[8.28, 5.579, 4.063], [2.316, 2.532, 3.444], [6.882, 6.191, 1.303], [5.105, 8.64, 2.107], [4.482, 10.264, 10.888], [5.056, 1.575, 4.871], [3.453, 1.864, 10.806], [0.716, 4.466, 9.278], [9.135, 7.77, 0.001], [6.803, 10.593, 3.627], [5.682, 3.732, 11.01], [3.088, 11.064, 6.226], [7.597, 10.144, 10.242]]}}, "run_times": ["melt and quench on the learned potential PET-MAD-S 1.6 (with VASP's single points, to correct its pressure), 6 runs (99 to 102 atoms): 6,332 to 9,479 s each on 4 vCPUs (AMD EPYC).", "r²SCAN+rVV10 relaxation in VASP, 6 runs (99 to 102 atoms): 308 to 1,344 s each on 16 vCPUs (AMD EPYC, Intel Xeon).", "r²SCAN response to a field in VASP, 4 runs (99 to 102 atoms): 537 to 1,494 s each on 16 vCPUs (AMD EPYC, Intel Xeon).", "r²SCAN response to a field in VASP (again, by damped steps, as the Born charges had missed their sum rule), 3 runs (99 to 102 atoms): 975 to 3,214 s each on 16 vCPUs (AMD EPYC, Intel Xeon).", "r²SCAN+rVV10 force constants in VASP, 4 runs (99 to 102 atoms): 506 to 824 s each on 16 vCPUs (AMD EPYC, Intel Xeon).", "r²SCAN+rVV10 elastic constants in VASP, 6 runs (99 to 102 atoms): 534 to 1,084 s each on 16 vCPUs (AMD EPYC, Intel Xeon).", "HSE06 levels in VASP, 4 runs (99 to 102 atoms): 135 to 208 s each on 16 vCPUs (AMD EPYC).", "r²SCAN optical spectrum in VASP, 4 runs (99 to 102 atoms): 351 to 759 s each on 16 vCPUs (AMD EPYC)."]}